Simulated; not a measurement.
{"material": "amorphous SiO₂/largely crystalline HfO₂ with an oxide layer of 50% Hg and 50% Sc", "family": "dipole layers between amorphous silica and largely crystalline hafnia", "design": {"dopant": "Sc", "codopant": "Hg", "share": 50}, "added_cations_1e14_per_cm2": {"Hg": 3.63, "Sc": 3.63}, "method": "Learned potentials made this structure. NEP89 quenched the two films, and PET-MAD relaxed them, and then, with every mass set to 25 u, melted the middle of the stack at 5000 K, held it at 3200 K for 4.5 ps, cooled it to 1400 K in 9 ps and then to 100 K, and relaxed it. r²SCAN at 500 eV (PAW, Γ point, dipole correction) then relaxed it for up to 12 steps, towards 0.12 eV/Å. Atoms tagged 0 stayed where the potentials put them, and those tagged 2 moved as one body. The undoped stacks' and crystalline oxides' values were calculated beforehand in the DFT code, with the same PAW files. A threshold shift is the vacuum step of a blank, which is the same stack with a layer of HfO₂, less this stack's.", "check_against_measurements": "This method missed its check: for six elements, differences between mean shifts were 0.32 V off, where 0.25 was allowed and predicting no change gives 0.44. That supports a large change's direction, and not its size. The other quantities are unchecked. No measured shift was compared for Hg. Measured with Sc alone, in other stacks: −0.05 V for a whole film of its oxide, with fixed charge taken out (Adachi et al., ECS Transactions 11(4), 157, 2007).", "limits": "There is no silicon channel, gate metal or fixed charge, and the layer was put at the interface by hand. The potentials have no explicit long-range electrostatics. PET-MAD's energies favour large dipoles more than r²SCAN's do, so it probably exaggerates differences between layers. The slab's free faces can set its gap. The melt's height is fixed by an assumed volume for each oxide, which the added thickness mostly repeats.", "note": "This is one small glass. Its step scatters from glass to glass by 0.6 to 1.2 V, depending on the layer, so only the mean of many is a prediction. A state's shares are as the DFT code divides it among the atoms, and another division would give other shares.", "zero_of_the_shifts": "The blank only adds HfO₂ to HfO₂, which should shift nothing, yet its vacuum step lies 0.26 ± 0.05 V from that of the stack with no layer, for an unknown cause. So the zero of these shifts is unsure by about that much, and those from the blank were mostly more negative than the measured ones.", "r2SCAN": {"vacuum_step_hafnia_less_silica_eV": 0.329, "slab_gap_eV": 1.565, "highest_filled_state_shares": {"Si": 0.0, "O": 0.95, "Hf": 0.04, "Sc": 0.0, "Hg": 0.01}, "lowest_empty_state_shares": {"Si": 0.03, "O": 0.45, "Hf": 0.0, "Sc": 0.01, "Hg": 0.51}, "threshold_shift_V": -0.725, "largest_force_left_eV_per_angstrom": 0.118, "dopants": {"Hg": {"effective_coordination_number": 2.69, "oxygen_bond_angstrom": 2.136, "share_of_its_oxygens_on_Si": 0.5, "share_of_its_oxygens_on_Hf": 0.5}, "Sc": {"effective_coordination_number": 4.81, "oxygen_bond_angstrom": 2.065, "share_of_its_oxygens_on_Si": 0.39, "share_of_its_oxygens_on_Hf": 0.67}}, "Si_O_Si_bridges": 42, "oxygens_on_one_Si": 12, "O_O_bonds": 0}, "structure_from_the_learned_potentials": {"cell_angstrom": [10.5, 10.5, 30.0], "elements": "Si O O Si Si Si Si O O Si Si O Si O O O O O O Si O O Si O O O O Si O Si O Si O O O O O O Si O O O Si O Si O Si Si O Si O Si Si O O Si O O O O O O O Si O Si O O O O O O O O O O Hf O O O O O O Hf Hf O Hf Hf Hf Hf O Hf O O Hf Hf Hf O O O O O O Hf Hf O O O O O O O Hf O O Hf O O O O O Hf O Hf O O O O O O O Hf O Hf O Hf Hf O O O Hf O Hf Hf O Sc Hg Sc O Hg O O O Hg O Sc O O O Sc Hg O", "tags": "111001111100101010001101100110101000101010111000011100101001101101110101111211211211111112111211211121221121112122111221211122121221121121112211111111111111111111", "positions_angstrom": [[0.34, 2.928, 13.527], [4.633, 4.943, 10.408], [3.313, 8.132, 11.829], [3.596, 3.694, 6.673], [5.059, 10.08, 8.492], [9.04, 4.351, 11.775], [6.724, 0.949, 15.407], [9.926, 10.126, 12.361], [0.126, 1.746, 14.63], [1.86, 7.39, 11.653], [6.963, 6.134, 8.26], [6.933, 4.547, 8.55], [10.076, 9.358, 10.976], [4.485, 0.013, 5.282], [7.695, 0.961, 14.069], [4.47, 0.942, 7.796], [2.845, 0.281, 11.644], [0.477, 1.61, 7.939], [4.698, 9.013, 7.345], [1.615, 8.083, 7.131], [2.986, 2.264, 15.359], [10.32, 5.928, 9.355], [4.222, 6.594, 6.625], [0.086, 4.425, 11.332], [8.074, 3.476, 10.81], [10.227, 4.294, 7.282], [6.672, 10.283, 8.659], [3.957, 9.614, 11.482], [1.383, 2.308, 12.425], [5.058, 1.201, 6.279], [9.308, 3.436, 13.107], [3.952, 9.093, 5.881], [10.045, 10.45, 9.77], [4.401, 7.62, 5.345], [2.312, 8.982, 5.922], [0.42, 6.954, 7.059], [1.206, 6.875, 13.077], [8.428, 6.353, 7.557], [4.376, 3.503, 9.785], [5.656, 6.439, 7.368], [0.954, 8.483, 10.927], [4.059, 3.789, 8.22], [2.851, 1.868, 11.923], [3.276, 2.594, 10.541], [7.224, 3.251, 9.45], [4.502, 2.638, 5.828], [7.608, 0.792, 7.76], [0.862, 3.185, 7.757], [8.03, 2.126, 8.632], [7.778, 7.209, 11.071], [2.406, 10.058, 14.523], [0.928, 5.03, 10.12], [9.959, 5.845, 7.798], [2.048, 3.235, 6.656], [8.945, 8.24, 10.699], [10.395, 0.1, 8.193], [6.997, 6.869, 9.679], [1.39, 3.783, 9.183], [3.802, 5.15, 6.024], [4.44, 9.67, 9.918], [5.167, 9.919, 12.524], [8.996, 0.065, 7.331], [2.225, 10.047, 17.22], [4.269, 2.76, 14.544], [0.916, 9.347, 7.932], [1.219, 5.835, 14.368], [5.794, 2.603, 9.952], [6.692, 7.842, 12.01], [6.688, 1.162, 6.444], [2.038, 6.042, 10.732], [2.917, 7.122, 7.54], [8.389, 5.832, 11.821], [3.91, 2.457, 20.523], [1.19, 3.6, 20.089], [1.393, 0.898, 20.556], [6.726, 0.286, 24.718], [8.024, 4.183, 19.234], [7.184, 9.459, 18.324], [8.656, 6.063, 23.078], [5.024, 5.079, 17.5], [6.018, 9.998, 15.502], [9.92, 4.022, 22.336], [6.43, 7.186, 16.16], [2.828, 0.333, 19.102], [0.308, 5.953, 17.586], [3.523, 5.337, 19.864], [8.392, 0.79, 18.502], [5.458, 5.93, 19.762], [0.2, 2.409, 21.439], [5.253, 5.863, 23.587], [9.22, 7.695, 20.947], [5.53, 2.425, 21.685], [4.639, 7.591, 18.781], [3.566, 9.454, 23.546], [8.195, 7.9, 19.185], [10.363, 5.944, 21.656], [7.592, 7.641, 22.372], [4.669, 10.38, 18.334], [3.937, 10.332, 20.805], [9.49, 9.77, 19.483], [6.638, 4.864, 24.561], [1.104, 4.275, 14.036], [0.358, 7.564, 22.842], [5.486, 9.905, 23.527], [2.651, 7.268, 19.393], [6.76, 8.416, 20.634], [7.4, 2.729, 22.628], [6.05, 6.237, 21.729], [7.645, 1.26, 16.716], [1.687, 9.107, 19.485], [1.978, 2.526, 22.462], [0.787, 6.343, 19.576], [2.73, 0.598, 22.29], [6.051, 7.934, 23.698], [2.578, 6.275, 15.112], [0.376, 9.292, 17.844], [3.357, 7.716, 21.167], [6.371, 0.318, 21.91], [4.612, 4.15, 22.564], [1.478, 4.414, 17.341], [3.499, 6.594, 24.09], [2.881, 4.086, 21.374], [6.841, 1.299, 19.66], [1.662, 0.842, 15.717], [8.534, 9.32, 22.989], [9.878, 0.854, 22.433], [9.455, 4.33, 17.741], [8.89, 2.45, 24.667], [8.96, 5.226, 20.39], [1.826, 5.689, 22.055], [4.446, 1.34, 23.114], [0.525, 2.937, 18.31], [0.146, 9.542, 15.802], [8.168, 0.979, 23.548], [2.381, 2.01, 17.993], [10.203, 9.382, 21.75], [8.292, 4.106, 23.763], [9.283, 2.434, 19.601], [6.21, 3.989, 20.095], [10.422, 1.007, 17.658], [2.449, 7.722, 22.845], [1.444, 9.653, 22.594], [5.816, 10.096, 19.989], [4.663, 6.075, 15.686], [0.012, 6.249, 15.423], [2.238, 8.391, 15.558], [4.982, 5.752, 12.17], [5.472, 8.856, 17.1], [4.074, 8.033, 16.021], [6.472, 1.246, 12.196], [4.068, 2.291, 12.967], [1.638, 7.534, 17.418], [5.612, 2.083, 15.149], [8.401, 6.835, 15.495], [5.345, 6.703, 13.883], [9.402, 10.208, 14.204], [8.199, 8.678, 14.221], [7.238, 6.169, 18.767], [9.525, 7.687, 17.705], [6.26, 8.543, 13.811], [3.824, 3.485, 17.755], [4.497, 4.327, 14.661]]}, "structure_after_r2SCAN": {"cell_angstrom": [10.5, 10.5, 30.0], "elements": "Si O O Si Si Si Si O O Si Si O Si O O O O O O Si O O Si O O O O Si O Si O Si O O O O O O Si O O O Si O Si O Si Si O Si O Si Si O O Si O O O O O O O Si O Si O O O O O O O O O O Hf O O O O O O Hf Hf O Hf Hf Hf Hf O Hf O O Hf Hf Hf O O O O O O Hf Hf O O O O O O O Hf O O Hf O O O O O Hf O Hf O O O O O O O Hf O Hf O Hf Hf O O O Hf O Hf Hf O Sc Hg Sc O Hg O O O Hg O Sc O O O Sc Hg O", "tags": "111001111100101010001101100110101000101010111000011100101001101101110101111211211211111112111211211121221121112122111221211122121221121121112211111111111111111111", "positions_angstrom": [[0.269, 3.042, 13.533], [4.68, 4.98, 10.385], [3.229, 8.209, 11.805], [3.596, 3.694, 6.673], [5.059, 10.08, 8.492], [9.012, 4.421, 11.756], [6.581, 1.116, 15.356], [9.922, 10.163, 12.365], [0.014, 1.876, 14.635], [1.797, 7.432, 11.624], [6.963, 6.134, 8.26], [6.933, 4.547, 8.55], [10.038, 9.398, 10.976], [4.485, 0.013, 5.282], [7.528, 1.118, 13.989], [4.47, 0.942, 7.796], [2.783, 0.363, 11.606], [0.477, 1.61, 7.939], [4.698, 9.013, 7.345], [1.615, 8.083, 7.131], [2.874, 2.431, 15.336], [10.317, 5.934, 9.351], [4.222, 6.594, 6.625], [0.063, 4.447, 11.319], [8.07, 3.524, 10.792], [10.227, 4.294, 7.282], [6.672, 10.283, 8.659], [3.884, 9.679, 11.456], [1.342, 2.402, 12.46], [5.058, 1.201, 6.279], [9.242, 3.524, 13.096], [3.952, 9.093, 5.881], [10.035, 10.487, 9.765], [4.401, 7.62, 5.345], [2.312, 8.982, 5.922], [0.42, 6.954, 7.059], [1.092, 6.944, 13.023], [8.428, 6.353, 7.557], [4.374, 3.544, 9.789], [5.656, 6.439, 7.368], [0.891, 8.496, 10.86], [4.059, 3.789, 8.22], [2.791, 1.942, 11.935], [3.259, 2.68, 10.57], [7.224, 3.258, 9.449], [4.502, 2.638, 5.828], [7.608, 0.792, 7.76], [0.862, 3.185, 7.757], [8.03, 2.126, 8.632], [7.725, 7.271, 11.076], [2.296, 10.242, 14.534], [0.926, 5.04, 10.117], [9.959, 5.845, 7.798], [2.048, 3.235, 6.656], [8.869, 8.324, 10.691], [10.395, 0.1, 8.193], [6.979, 6.886, 9.672], [1.39, 3.783, 9.183], [3.802, 5.15, 6.024], [4.396, 9.704, 9.902], [5.099, 9.999, 12.478], [8.996, 0.065, 7.331], [2.017, 10.191, 17.217], [4.158, 2.939, 14.542], [0.916, 9.347, 7.932], [1.055, 5.966, 14.362], [5.788, 2.625, 9.986], [6.642, 7.869, 12.039], [6.688, 1.162, 6.444], [2.026, 6.065, 10.73], [2.917, 7.122, 7.54], [8.377, 5.9, 11.8], [3.619, 2.638, 20.483], [0.908, 3.778, 20.055], [1.122, 1.1, 20.515], [6.422, 0.466, 24.688], [7.736, 4.354, 19.185], [6.92, 9.637, 18.292], [8.352, 6.242, 23.047], [4.773, 5.272, 17.456], [5.809, 10.199, 15.439], [9.616, 4.202, 22.306], [6.243, 7.408, 16.038], [2.568, 0.528, 19.088], [0.051, 6.121, 17.575], [3.255, 5.526, 19.831], [8.156, 0.948, 18.494], [5.194, 6.128, 19.738], [-0.106, 2.587, 21.415], [4.949, 6.042, 23.557], [8.918, 7.852, 20.92], [5.218, 2.631, 21.68], [4.363, 7.789, 18.735], [3.262, 9.634, 23.515], [7.922, 8.078, 19.148], [10.051, 6.116, 21.641], [7.288, 7.82, 22.341], [4.419, 10.596, 18.301], [3.661, 10.516, 20.773], [9.213, 9.924, 19.476], [6.334, 5.044, 24.531], [1.0, 4.399, 14.043], [0.054, 7.743, 22.811], [5.182, 10.085, 23.497], [2.387, 7.452, 19.36], [6.469, 8.581, 20.584], [7.096, 2.909, 22.598], [5.764, 6.411, 21.703], [7.523, 1.38, 16.649], [1.417, 9.295, 19.454], [1.674, 2.705, 22.432], [0.514, 6.524, 19.538], [2.426, 0.777, 22.26], [5.747, 8.113, 23.667], [2.383, 6.428, 15.135], [0.129, 9.464, 17.82], [3.068, 7.893, 21.144], [6.067, 0.498, 21.88], [4.308, 4.329, 22.534], [1.228, 4.586, 17.317], [3.195, 6.774, 24.059], [2.57, 4.274, 21.333], [6.594, 1.477, 19.613], [1.553, 1.01, 15.737], [8.23, 9.5, 22.959], [9.574, 1.034, 22.402], [9.203, 4.513, 17.72], [8.586, 2.629, 24.637], [8.674, 5.373, 20.354], [1.522, 5.868, 22.025], [4.142, 1.52, 23.084], [0.264, 3.105, 18.281], [0.005, 9.711, 15.76], [7.864, 1.158, 23.518], [2.125, 2.183, 17.917], [9.899, 9.546, 21.739], [7.988, 4.285, 23.732], [9.025, 2.604, 19.564], [5.918, 4.191, 20.052], [10.197, 1.134, 17.668], [2.145, 7.901, 22.815], [1.14, 9.832, 22.563], [5.548, 10.289, 19.967], [4.47, 6.259, 15.651], [-0.188, 6.391, 15.364], [2.025, 8.564, 15.553], [4.89, 5.883, 12.127], [5.216, 9.089, 17.071], [3.873, 8.208, 15.986], [6.25, 1.403, 12.233], [4.015, 2.361, 12.978], [1.392, 7.696, 17.39], [5.53, 2.326, 15.149], [8.224, 6.984, 15.458], [5.096, 6.892, 13.82], [9.296, 10.368, 14.183], [8.056, 8.883, 14.25], [6.972, 6.348, 18.725], [9.263, 7.87, 17.659], [6.131, 8.667, 13.827], [3.572, 3.677, 17.736], [4.33, 4.515, 14.577]]}, "run_times": ["melt and quench of 2 cells with the learned potential PET-MAD, 64 runs (162 atoms): 2,800 to 8,957 s each on 4 vCPUs (AMD EPYC, Intel Xeon).", "r²SCAN relaxation, 122 runs (162 atoms): 133 to 1,452 s each on 16 vCPUs (AMD EPYC, Intel Xeon).", "HSE06 single point, 2 runs (162 atoms): 422 to 810 s each on 16 vCPUs (AMD EPYC, Intel Xeon)."]}